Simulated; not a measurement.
{"material": "amorphous AlNbO₄ on 4H-SiC", "family": "amorphous insulators on GaN and silicon carbide", "design": {"channel": "4H-SiC", "host": "Nb", "guest": "Al", "share": 0.5, "nitrogen": 0}, "what": "one cell of amorphous AlNbO₄", "formula": "Al18Nb18O72", "method": "Quenched from the melt with the learned potential PET-MAD, which also gave the vibrations, and relaxed with its cell in r²SCAN (our DFT code). The gap with vibrations is from one snapshot, so its difference from the gap at rest is noisy. A gap is at Γ. It passes over one filled level for every 20 anions, and up to as many empty ones that are spread over fewer than ten atoms. Our DFT code is version 0.2.0, and VASP is version 6.6.1, in our patched build r10. PET-MAD gives forces in two ways, as the gradient of its energy and by a quicker direct prediction, which needn't agree with it. This cell was quenched with the gradient, and the glasses in the method's own check against measurements with the direct forces. The optical permittivity is from r²SCAN in VASP.", "check_against_measurements": {"summary": "Barriers for holes were compared with 18 photoemission values from three groups, mostly of simple oxides on GaN. A change of insulator within one group's values was 0.63 eV off, against 1.03 eV for predicting no change, but among the metal oxides alone it was hardly better than predicting no change. Barriers for electrons failed the same check (1.6 eV off, no better than no change), and oxynitrides, the interface's own dipole and the other properties are unchecked.", "properties": {"barrier for holes": {"bar": "missed, with an error in a change of 0.63 eV, where 0.5 was allowed and predicting no change gives 1.03", "least_change_taken_as_resolved": "0.65 eV"}}, "failed": {"barrier for electrons": "an error in a change of 1.63 eV, against a bar of 0.50 and 1.60 for predicting no change"}}, "known_limit": "Against 12 measured cases on GaN and SiC, ten of this method's conduction edges were within about 0.8 eV, as often high as low. MgO's was about 3 eV too low, and that of an oxide of Al and Ti 1.5 eV too high. So a change in the barrier for electrons between insulators was no better than predicting none.", "caveats": ["By our own rule, a cell is partly crystallised if its cations' strongest Bragg peak is over half a perfect crystal's. Glassy ones have 0.15 to 0.4 of it, and some lie between.", "The hybrid's gaps of these glasses can miss those of real films by about 2 eV either way. Silica's is 9.9 eV against a measured 8.9 (Afanas'ev and Stesmans, 2000), and MgO's barriers on GaN are 2.3 eV for holes and 0.1 for electrons, against a measured 1.2 and 2.8 (Supardan and colleagues, 2019)."], "quench_ps": 14.4, "partly_crystallised": false, "density_g_cm3": 3.4, "optical_permittivity_zz": 3.284, "gap_ev": {"r2scan": 3.914, "hse06": 5.003, "dielectric_dependent_pbe0": 6.284, "dielectric_dependent_pbe0_with_vibrations": 6.013}, "cations": {"Al": {"anions_around": 4.333, "median_bond_angstrom": 1.785}, "Nb": {"anions_around": 5.222, "median_bond_angstrom": 1.925}}, "largest_force_left_ev_angstrom": 0.031, "structure_from_learned_potential": {"lattice_angstrom": [[11.77, 0.0, 0.0], [0.0, 11.77, 0.0], [0.0, 0.0, 11.77]], "sites_fractional": [["O", 0.9335, 0.1472, 0.6542], ["O", 0.3261, 0.1007, 0.0218], ["Al", 0.173, 0.4693, 0.7017], ["O", 0.7422, 0.2689, 0.2146], ["O", 0.0471, 0.7505, 0.5698], ["O", 0.3497, 0.7978, 0.006], ["O", 0.4379, 0.3327, 0.5258], ["O", 0.5524, 0.3687, 0.3145], ["O", 0.3965, 0.5671, 0.0634], ["Nb", 0.6652, 0.9175, 0.8293], ["O", 0.8015, 0.037, 0.195], ["Nb", 0.038, 0.1374, 0.0216], ["O", 0.5789, 0.4045, 0.0677], ["O", 0.428, 0.4133, 0.8808], ["O", 0.1556, 0.2006, 0.9458], ["O", 0.895, 0.598, 0.5216], ["O", 0.665, 0.4718, 0.5041], ["O", 0.0483, 0.4013, 0.2925], ["Nb", 0.8846, 0.6876, 0.2293], ["O", 0.3519, 0.0857, 0.2984], ["O", 0.9637, 0.9664, 0.5012], ["O", 0.3595, 0.2023, 0.8003], ["Nb", 0.4436, 0.5374, 0.7674], ["Al", 0.2993, 0.4077, 0.5002], ["Nb", 0.594, 0.2992, 0.1824], ["Al", 0.9197, 0.578, 0.6737], ["O", 0.2393, 0.5737, 0.2458], ["O", 0.7589, 0.1071, 0.5037], ["Nb", 0.9154, 0.1127, 0.5016], ["O", 0.5702, 0.3992, 0.7274], ["Nb", 0.6941, 0.929, 0.1553], ["Nb", 0.0713, 0.6232, 0.4836], ["Nb", 0.0981, 0.516, 0.1757], ["Al", 0.8532, 0.1755, 0.2194], ["Al", 0.6329, 0.061, 0.5758], ["O", 0.2009, 0.9339, 0.5521], ["O", 0.8102, 0.8628, 0.8571], ["O", 0.4354, 0.6659, 0.8449], ["O", 0.5874, 0.2021, 0.9037], ["Al", 0.6646, 0.4898, 0.6584], ["O", 0.0191, 0.6327, 0.3322], ["O", 0.6786, 0.7036, 0.5009], ["Nb", 0.3614, 0.8445, 0.8361], ["Al", 0.9458, 0.8214, 0.8249], ["O", 0.9515, 0.5922, 0.1244], ["O", 0.268, 0.9684, 0.8449], ["O", 0.1414, 0.0066, 0.3414], ["Al", 0.2569, 0.1183, 0.8654], ["Al", 0.4755, 0.0084, 0.3498], ["O", 0.6892, 0.0232, 0.7204], ["Al", 0.3184, 0.8314, 0.5344], ["O", 0.766, 0.7837, 0.1657], ["O", 0.5345, 0.1052, 0.449], ["Al", 0.4362, 0.4296, 0.0296], ["O", 0.6304, 0.793, 0.7341], ["O", 0.5385, 0.1648, 0.6521], ["O", 0.215, 0.3466, 0.6216], ["O", 0.2061, 0.5283, 0.4662], ["Nb", 0.5078, 0.2561, 0.794], ["Nb", 0.0978, 0.9098, 0.2259], ["O", 0.0833, 0.1928, 0.4926], ["O", 0.2194, 0.7326, 0.8172], ["O", 0.9431, 0.2226, 0.1109], ["O", 0.2415, 0.3172, 0.3897], ["O", 0.5921, 0.9162, 0.5455], ["O", 0.3134, 0.5263, 0.6789], ["Nb", 0.3315, 0.6379, 0.3768], ["Al", 0.533, 0.422, 0.4477], ["O", 0.7962, 0.5113, 0.7088], ["O", 0.1675, 0.6359, 0.0491], ["O", 0.497, 0.9176, 0.8592], ["O", 0.3764, 0.9285, 0.4322], ["O", 0.3868, 0.825, 0.6716], ["Nb", 0.1088, 0.2609, 0.332], ["O", 0.4048, 0.7102, 0.2544], ["Al", 0.7605, 0.5873, 0.4585], ["Al", 0.1842, 0.2008, 0.6075], ["O", 0.9661, 0.6784, 0.7766], ["Al", 0.0109, 0.0749, 0.7579], ["O", 0.2076, 0.8103, 0.1975], ["Al", 0.0631, 0.8946, 0.589], ["O", 0.9639, 0.8317, 0.259], ["O", 0.0553, 0.5224, 0.6241], ["O", 0.5554, 0.5971, 0.6614], ["O", 0.4307, 0.7236, 0.4902], ["Nb", 0.1101, 0.6615, 0.8942], ["O", 0.1262, 0.5095, 0.8357], ["O", 0.1739, 0.1974, 0.2001], ["Nb", 0.3425, 0.1752, 0.1524], ["O", 0.222, 0.7357, 0.4476], ["O", 0.0755, 0.9998, 0.0961], ["O", 0.1493, 0.1307, 0.7356], ["O", 0.5718, 0.9429, 0.2554], ["O", 0.3018, 0.1371, 0.5335], ["O", 0.513, 0.163, 0.1683], ["O", 0.1286, 0.4137, 0.0785], ["Al", 0.2609, 0.0254, 0.4331], ["O", 0.3708, 0.3282, 0.1189], ["O", 0.6599, 0.9483, 0.0064], ["Al", 0.4437, 0.185, 0.5354], ["O", 0.4111, 0.508, 0.4312], ["O", 0.0104, 0.9246, 0.729], ["O", 0.9586, 0.0874, 0.8961], ["Nb", 0.5653, 0.7683, 0.5859], ["O", 0.7878, 0.5993, 0.3135], ["O", 0.9398, 0.1813, 0.342], ["Nb", 0.3177, 0.6911, 0.1131], ["O", 0.0263, 0.7907, 0.9454]]}, "structure_after_r2scan": {"lattice_angstrom": [[11.75, -0.179, -0.023], [-0.179, 11.925, -0.044], [-0.023, -0.044, 11.538]], "sites_fractional": [["O", 0.936, 0.1476, 0.6592], ["O", 0.3283, 0.0951, 0.021], ["Al", 0.1688, 0.4691, 0.6997], ["O", 0.7423, 0.268, 0.1984], ["O", 0.0433, 0.7517, 0.5621], ["O", 0.3489, 0.7953, 0.0046], ["O", 0.4361, 0.3342, 0.5309], ["O", 0.5581, 0.3583, 0.318], ["O", 0.3896, 0.5649, 0.0603], ["Nb", 0.6683, 0.919, 0.8343], ["O", 0.806, 0.0378, 0.2047], ["Nb", 0.048, 0.1391, 0.0289], ["O", 0.5755, 0.4144, 0.0714], ["O", 0.4231, 0.4121, 0.8794], ["O", 0.1646, 0.2007, 0.9465], ["O", 0.8929, 0.5969, 0.5183], ["O", 0.6633, 0.4772, 0.5032], ["O", 0.0496, 0.4008, 0.2943], ["Nb", 0.8813, 0.686, 0.2196], ["O", 0.3508, 0.0843, 0.2996], ["O", 0.9636, 0.968, 0.5019], ["O", 0.3616, 0.2015, 0.7963], ["Nb", 0.4419, 0.5365, 0.7656], ["Al", 0.2982, 0.4106, 0.5053], ["Nb", 0.593, 0.2996, 0.1762], ["Al", 0.9193, 0.5795, 0.6717], ["O", 0.2345, 0.5745, 0.2441], ["O", 0.7598, 0.1054, 0.506], ["Nb", 0.9165, 0.1119, 0.504], ["O", 0.5708, 0.4056, 0.7316], ["Nb", 0.6984, 0.9295, 0.1607], ["Nb", 0.0711, 0.6236, 0.4788], ["Nb", 0.0915, 0.5149, 0.1719], ["Al", 0.8523, 0.1792, 0.2201], ["Al", 0.6323, 0.0635, 0.5793], ["O", 0.2025, 0.9296, 0.5528], ["O", 0.8121, 0.8641, 0.8611], ["O", 0.4299, 0.663, 0.8429], ["O", 0.5813, 0.2177, 0.9184], ["Al", 0.6639, 0.4962, 0.6599], ["O", 0.0155, 0.6284, 0.3261], ["O", 0.681, 0.7078, 0.4993], ["Nb", 0.361, 0.8438, 0.836], ["Al", 0.9464, 0.8222, 0.8288], ["O", 0.9471, 0.5889, 0.1152], ["O", 0.273, 0.9671, 0.8406], ["O", 0.1421, 0.0003, 0.3416], ["Al", 0.26, 0.115, 0.8637], ["Al", 0.4759, 0.01, 0.3489], ["O", 0.6881, 0.026, 0.7262], ["Al", 0.3184, 0.8301, 0.5325], ["O", 0.7652, 0.7853, 0.1611], ["O", 0.5339, 0.1063, 0.4526], ["Al", 0.4324, 0.4307, 0.031], ["O", 0.6326, 0.7948, 0.7347], ["O", 0.545, 0.1715, 0.6563], ["O", 0.2079, 0.345, 0.6236], ["O", 0.2056, 0.5277, 0.4652], ["Nb", 0.5084, 0.2632, 0.7988], ["Nb", 0.1002, 0.9048, 0.2226], ["O", 0.0868, 0.1875, 0.4911], ["O", 0.2162, 0.7341, 0.8092], ["O", 0.9507, 0.2226, 0.116], ["O", 0.2418, 0.3188, 0.3906], ["O", 0.5923, 0.9185, 0.546], ["O", 0.3126, 0.5207, 0.6703], ["Nb", 0.3322, 0.634, 0.3778], ["Al", 0.5314, 0.4214, 0.4475], ["O", 0.7958, 0.515, 0.7137], ["O", 0.1635, 0.6344, 0.0473], ["O", 0.5008, 0.912, 0.864], ["O", 0.3767, 0.9274, 0.4305], ["O", 0.3914, 0.8241, 0.6695], ["Nb", 0.1077, 0.2619, 0.3312], ["O", 0.4062, 0.7069, 0.2532], ["Al", 0.7579, 0.592, 0.4551], ["Al", 0.1865, 0.1988, 0.6089], ["O", 0.9655, 0.682, 0.7752], ["Al", 0.0116, 0.0721, 0.7614], ["O", 0.2103, 0.8085, 0.1965], ["Al", 0.0618, 0.8938, 0.5875], ["O", 0.9648, 0.8252, 0.2575], ["O", 0.0531, 0.5244, 0.6216], ["O", 0.5549, 0.5992, 0.6608], ["O", 0.4306, 0.7226, 0.4878], ["Nb", 0.1069, 0.6634, 0.8908], ["O", 0.1215, 0.5117, 0.8347], ["O", 0.1724, 0.1938, 0.1981], ["Nb", 0.3425, 0.1723, 0.1527], ["O", 0.2218, 0.731, 0.4472], ["O", 0.0804, 0.9977, 0.0942], ["O", 0.1516, 0.1248, 0.7359], ["O", 0.5736, 0.9432, 0.258], ["O", 0.3041, 0.1363, 0.5363], ["O", 0.5114, 0.1618, 0.1708], ["O", 0.1216, 0.4122, 0.0748], ["Al", 0.2626, 0.0228, 0.4345], ["O", 0.3719, 0.3242, 0.1185], ["O", 0.6642, 0.9573, 0.0111], ["Al", 0.4461, 0.188, 0.5393], ["O", 0.4118, 0.5051, 0.4271], ["O", 0.0104, 0.9238, 0.7304], ["O", 0.9639, 0.086, 0.9031], ["Nb", 0.5674, 0.7714, 0.585], ["O", 0.7823, 0.6012, 0.3068], ["O", 0.936, 0.1905, 0.3473], ["Nb", 0.3153, 0.688, 0.1124], ["O", 0.0282, 0.7903, 0.9498]]}, "run_times": ["r²SCAN and HSE06 on the channel's crystal in our DFT code (8 atoms): 8 s on 16 vCPUs (Intel Xeon).", "melt and quench of the insulator on the channel with PET-MAD, 10 runs (282 atoms): 1,141 to 1,993 s each on 16 vCPUs (AMD EPYC).", "r²SCAN relaxation of the stack in our DFT code, 10 runs (378 atoms): 244 to 596 s each on 16 vCPUs (AMD EPYC, Intel Xeon).", "melt, quench and vibrations of the glass with PET-MAD, on its energy's gradient, 6 runs (108 atoms): 4,153 to 4,322 s each on 4 vCPUs (AMD EPYC).", "r²SCAN relaxation of the glass in our DFT code, 6 runs (108 atoms): 162 to 330 s each on 16 vCPUs (AMD EPYC, Intel Xeon).", "levels of the glass in our DFT code, once with HSE06 and twice with dielectric-dependent PBE0, 6 runs (108 atoms): 221 to 320 s each on 16 vCPUs (AMD EPYC, Intel Xeon)."]}